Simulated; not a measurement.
{"formula": "LaSc2Fe9", "space_group": "R-3m", "property": "Bader charges", "method": {"name": "r²SCAN, with Bader's analysis of the density", "program": "our DFT code", "known_error": "In our tests on over 100 crystals, our DFT code's and VASP's mean charges of an element differed by 0.01 e in the median, and by about 0.3 e at most, in perchlorates, where our DFT code's match a calculation with all the electrons."}, "notes": ["Sites are numbered by element in the order of the structure's list, and are given only where an element's atoms differ by 0.05 e or more.", "A Bader charge is not an oxidation state: in a salt it's usually smaller, and in an alloy it also counts how the atoms share the space.", "Our own script averages the atoms' charges, and gives any maximum of the density on a bond between two like atoms of a non-metal or metalloid to those atoms.", "Electrons between the atoms, as in an electride, count as an atom's unless the density has a maximum there.", "The remaining notes are on the crystal's structure and ground state.", "r²SCAN puts the magnetic metals Cr, Fe and Co too low in energy beside many of their compounds, so one that has been made can seem unstable, most of all where that element is among its competing phases.", "r²SCAN can give a metal moments that are too large, or that the real one lacks, and can choose the wrong order."], "values": {"mean_charges_e": {"La": 1.22, "Sc": 1.44, "Fe": -0.46}, "charges_of_unlike_sites_e": {"Fe1": -0.69, "Fe2": -0.24, "Fe3": -0.49}, "mean_basin_volumes_Å3": {"La": 19.9, "Sc": 11.3, "Fe": 15.3}}, "structure": {"cell": {"a": 5.061, "c": 24.374}, "sites": [["La", "3a", 0, 0, 0], ["Sc", "6c", 0, 0, 0.1442], ["Fe", "3b", 0, 0, 0.5], ["Fe", "6c", 0, 0, 0.333], ["Fe", "18h", 0.1665, 0.8335, 0.2477]], "relaxed_in": "r²SCAN", "starting_structure": "a guess, made by putting other elements into a known structure and scaling its cell"}, "ground_state": {"method": "r²SCAN", "program": "our DFT code", "energy_above_hull_meV_per_atom": 69, "magnetic_order": "ferrimagnetic"}, "run_times": {"this_property": ["Our DFT code, r²SCAN single point with Bader charges (12 atoms, 500 k-points, spin-polarised): 36 s on 16 vCPUs (Intel Xeon)."]}}